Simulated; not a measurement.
{"formula": "TaMnRu2", "space_group": "P4/mmm", "property": "Mössbauer parameters", "of": {"nucleus": "99Ru"}, "method": {"name": "r²SCAN", "program": "dft", "known_error": "In our tests its isomer shifts missed 11 measured ones by 0.06 mm/s on average, of a range of 1.9."}, "notes": ["The parameters are for atoms at rest. Velocities are for the γ ray of 89.4 keV. The coupling is eQVzz, for the excited level's tabulated quadrupole moment Q of +231 mb (Stone, IAEA, INDC(NDS)-0833, 2021).", "The hyperfine field rests on the calculated magnetic order, leaves out its orbital and dipolar parts, which can be as large, and isn't given as a value. In our tests on two oxides, with parallel spins, it was 0.9 and 2.9 times the measured one.", "The isomer shift is against Ru metal, from the density at the nucleus by a straight line that is fitted to the measured shifts of 11 sites. Four of those are complex ions, which we calculated in salts of our own choice. We haven't compared this nucleus's calculated couplings with measured ones.", "Spin–orbit coupling is left out, which can move the gradients at and beside Ta. In our tests it moved some heavy elements' by next to nothing, and Bi's in Bi₂Se₃ by over half.", "The gradients are those of the magnetic state, whose order, uneven filling of the orbitals or slight distortion can give a site a gradient or an asymmetry that the structure's symmetry forbids.", "The remaining notes are on the crystal's structure and ground state.", "r²SCAN can give a metal moments that are too large, or that the real one lacks, and can choose the wrong order."], "values": {"sites": {"Ru": {"isomer_shift_mm_per_s": -0.11, "quadrupole_coupling_mm_per_s": -0.33, "Vzz_1e21_V_per_m2": -4.23, "asymmetry": 0.56, "Vzz_axis": "at right angles to c", "contact_hyperfine_field_T": null}}}, "structure": {"cell": {"a": 4.308, "c": 3.163}, "sites": [["Ta", "1a", 0, 0, 0], ["Mn", "1c", 0.5, 0.5, 0], ["Ru", "2e", 0, 0.5, 0.5]], "relaxed_in": "r²SCAN", "starting_structure": "a calculated one from the Open Quantum Materials Database"}, "ground_state": {"method": "r²SCAN", "program": "dft", "energy_above_hull_meV_per_atom": 0, "magnetic_order": "ferromagnetic"}, "notes_on_the_results": {"notes": ["At Ru the calculation gives a contact hyperfine field of −28.2 T, counted as positive along the crystal's net spin moment.", "By Löwdin's projections, Ru's d orbitals hold 7.43 electrons, and dxy + dx²−y² − (dxz + dyz)/2 − dz² is −0.10, with z along the axis of Vzz. These counts move charge from anions to cations, so they compare only between sites with like neighbours, and to about 0.03 electron. A positive imbalance makes Vzz more positive, but uneven p orbitals, which aren't counted, often outweigh it."]}, "run_times": {"this_property": ["r²SCAN single point with electric field gradients, 2 runs (4 atoms, spin-polarised): 31 s (6,656 k-points) and 68 s (16,900 k-points) on 16 vCPUs (AMD EPYC).", "r²SCAN single point (4 atoms, 3,584 k-points, spin-polarised): 73 s on 4 vCPUs (AMD EPYC).", "Together these used 31 vCPU-minutes."]}}